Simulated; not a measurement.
{"formula": "Ti2MnRu", "space_group": "P4/mmm", "property": "relaxed structure and formation energy", "method": {"name": "r²SCAN", "program": "dft", "known_error": "On magnetic metals in our tests, it missed measured formation enthalpies by 0.08 eV per atom and volumes by 2% on average. Its competing phases and elements may have used any of our builds. Put on one zero, their energies agreed within 0.13 meV per atom in nine of ten, but about one magnetic run in fifty ended in another state."}, "notes": ["A learned potential took the relaxation's first steps, and DFT finished it. No distortion of lower symmetry was looked for, except any that an order of spins or orbitals brings, so the crystal may be unstable against one.", "The hull is built from a list of measured and predicted phases of these elements, in the same method. Most of those were relaxed by a learned potential and then loosely by DFT, which in a few left the potential's cell as it was.", "In our tests the cohesive energies of 22 transition metals missed by 0.4 eV per atom on average, and a compound carries its elements' errors in proportion.", "The states at the Fermi level are averaged over about 0.1 eV.", "The formation energy is relative to ω-Ti (lower in r²SCAN than its usual form), antiferromagnetic δ-Mn (lower in r²SCAN than its usual form) and hcp Ru.", "r²SCAN can give a metal moments that are too large, or that the real one lacks, and can choose the wrong order."], "caution": "Some of these results are doubtful; see the notes after them.", "structure": {"cell": {"a": 3.03, "c": 6.096}, "sites": [["Ti", "2g", 0, 0, 0.2469], ["Mn", "1c", 0.5, 0.5, 0], ["Ru", "1d", 0.5, 0.5, 0.5]], "relaxed_in": "r²SCAN", "before_relaxation": {"source": "a calculated one from the Open Quantum Materials Database", "space_group": "P4/mmm", "cell": {"a": 3.02, "c": 6.057}, "sites": [["Ti", "2g", 0, 0, 0.2423], ["Mn", "1c", 0.5, 0.5, 0], ["Ru", "1d", 0.5, 0.5, 0.5]]}}, "values": {"formation_energy_eV_per_atom": -0.485, "energy_above_hull_meV_per_atom": 3, "cohesive_energy_eV_per_atom": 5.21, "band_gap_eV": 0.0, "states_at_fermi_level_per_eV_per_atom": 0.48, "unenhanced_sommerfeld_coefficient_mJ_per_K2_per_mol_of_atoms": 1.14, "density_g_per_cm3": 7.47, "volume_Å3_per_atom": 13.99, "magnetic_order": "ferromagnetic", "kind_of_order_is_decided_in_this_method": true, "net_moment_μB_per_formula_unit": 0.66, "dimensions_of_bonding": 3, "is_polar": false, "nearest_neighbours_Å": {"Ti–Mn": 2.62, "Ti–Ru": 2.64}, "neighbours": {"Ti": "4 Mn at 2.62 Å, 4 Ru at 2.64 Å and 6 Ti (1 at 3.01, 4 at 3.03 and 1 at 3.09 Å)", "Mn": "8 Ti at 2.62 Å, 4 Mn at 3.03 Å and 2 Ru at 3.05 Å", "Ru": "8 Ti at 2.64 Å, 4 Ru at 3.03 Å and 2 Mn at 3.05 Å"}, "lowest_mixture_of_other_formulas": [{"formula": "Ti3Mn2Ru", "space_group": "P4/mmm", "share_of_atoms": 0.667, "formation_energy_eV_per_atom": -0.368, "structure_is_from": "Alexandria"}, {"formula": "Ti6MnRu5", "space_group": "Immm", "share_of_atoms": 0.333, "formation_energy_eV_per_atom": -0.727, "structure_is_from": "Alexandria"}], "energy_above_that_mixture_meV_per_atom": 3}, "notes_on_the_results": {"notes": ["Learned potentials relaxed some other structures of this formula and put them higher, and DFT didn't calculate them, so one may still be lower. The nearest is in space group Fm-3m, and is estimated to lie about 15 meV per atom higher.", "The relaxed crystal is itself among the listed phases, one from OQMD."]}, "run_times": {"relaxation_and_ground_state": ["The learned potential PET-OMat, first guess at the structure, which DFT may not use (4 atoms): 11 s on 4 vCPUs (AMD EPYC).", "r²SCAN single point, 7 runs (spin-polarised): from 8 s (4 atoms, 192 k-points) to 29 s (8 atoms, 256 k-points, light settings) on 4 vCPUs (AMD EPYC), summing to 1.8 min.", "r²SCAN relaxation, 3 runs (4 atoms): from 16 s (648 k-points, 6 steps) to 44 s (576 k-points, spin-polarised, 12 steps) on 4 vCPUs (AMD EPYC), summing to 83 s.", "r²SCAN relaxation, 8 runs (spin-polarised): from 15 s (8 atoms, 288 k-points, 6 steps) to 82 s (16 atoms, 968 k-points, 6 steps) on 16 vCPUs (AMD EPYC), summing to 4.7 min.", "r²SCAN single point, 11 runs: from 6 s (4 atoms, 512 k-points, light settings) to 42 s (16 atoms, 128 k-points, spin-polarised, light settings) on 4 vCPUs (AMD EPYC), summing to 3.8 min.", "r²SCAN single point (16 atoms, 968 k-points, spin-polarised): 29 s on 16 vCPUs (AMD EPYC).", "r²SCAN single point with band energies (4 atoms, 3,872 k-points, bands at 337 k-points, spin-polarised): 12 s on 16 vCPUs (AMD EPYC).", "Together these used 1.9 vCPU-hours."]}}